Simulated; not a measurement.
{"fragment": "SiO", "formula": "SiO", "covered_by": "O*, 16 in the cell, or 11.8 a nm²", "face": "Mo₃Si(110)", "about": "Part of a network of reactions for the thermal atomic layer deposition of Mo3Si on itself. The slab was cut from the crystal at rev-vdW-DF2's lattice (a = 4.891 Å), and is 6.7 Å thick, with its lowest 44% of atoms held and Si outermost. In rev-vdW-DF2 it had the lowest surface energy of 15 endings of 5 low-index faces that aren't polar, each in its smallest cell, at chemical potentials midway between those of the film's equilibria with its two neighbouring solids. In rev-vdW-DF2's tests of this slab with Cl, CO and an adatom, a finer k-mesh than the energies' moved an energy of adsorption by up to 0.008 eV (0.5%), a wider cell (where the site was the same) by 0.005 eV (0.3%), and more held layers by 0.05 eV (3.1%), where the percentages are of those energies' mean size.", "method": "Plane-wave PAW DFT in our DFT code. rev-vdW-DF2 made the structures and vibrations, from starts that learned potentials proposed, and r²SCAN+rVV10, optB88-vdW and RPBE are single points on those structures. optB88-vdW is close kin to rev-vdW-DF2, so their agreement shows little. RPBE has no dispersion, so it binds large fragments too weakly, to the slab and to each other. A star marks what is adsorbed. Energies are electronic, with no zero-point energy unless they say so. PET-MAD ran with D3 dispersion. The slab is Mo48Si24, with its lowest 32 atoms held, in a cell of 1.35 nm² by 22.5 Å, with a dipole correction. Its k-mesh is 2×2 shifted for structures and 3×3 shifted for energies, which are extrapolated from a Gaussian smearing of 0.2 eV. Each energy had a search for lower electronic states. rev-vdW-DF2's also tested for a magnet, and the other methods have spin only where it found one. In a bond or a structure the slab's atoms are marked (s) and the layer's (l), and z is from the slab's highest atom under the layer alone. Atoms count as bonded within 1.22 times the sum of their covalent radii plus 0.1 Å, and hollows of different stacking aren't told apart. Wavenumbers are with the slab held still, so by the reduced mass the stretch of a bond to one of its atoms is too low, by up to about half where that atom is much the lighter. The layer is held still too, so the stretch of a heavy atom's bond to one of its light atoms can be several times too low. The layer's copies are spectators, and whatever the equation names is added to them. Every structure has that same count, which stay whole on the slab but are arranged anew, and its energy is taken against the layer alone, as its own search arranged it, which needn't be the lowest way. What is added can squeeze the spectators into the rest of a small cell, which can cost more than on a wide face at this coverage. Only a metal atom that is added, bare or in a complex, may bond to spectators, and not if one of its ligands is their like. Any other bond to one counts as another species, and so as another step. Whether such a layer would form, or last at a process's temperature, isn't tested here.", "the_layer_alone_in_rev-vdW-DF2": {"copies_by_their_bonds": {"O to 2 Mo and 1 Si": 14, "O to 2 Si": 2}, "it_rebuilds_the_face": "It moves atoms of the slab by up to about 1.1 Å."}, "known_errors": ["Against 9 binding energies of H, O and small molecules on Ru, Rh and Ir, derived from measurements, the mean absolute error was 0.33 eV (29% of the mean size) in rev-vdW-DF2, 0.49 (43%) in r²SCAN+rVV10, 0.33 (29%) in optB88-vdW and 0.29 (25%) in RPBE. In rev-vdW-DF2, all of them were too strong. RPBE's error is mostly that of NH₃ and two alkanes, which it binds too weakly or not at all. In rev-vdW-DF2, 7 differences between them of over 0.2 eV (0.61 on average) were 25% off, and 100% had the right sign. So rev-vdW-DF2 missed our pass mark (0.2 eV and 25%, with differences under 50% off and 85% right in sign). Trends between faces are barely tested. No measured case had a halogen, a precursor or a large ligand, or was on Mo or a compound.", "No measured case had B, Si, P, a bare cluster or a C–C scission, and the error in an energy of formation grows with each atom.", "That check is of clean faces. Among spectators only two values were checked, water's binding among O on Ru and CO's barrier to burning among O on Rh (with 0.44 of a layer, against the measured 0.5), and the mean absolute error was 0.18 eV (20% of the mean size) in rev-vdW-DF2, 0.33 (37%) in r²SCAN+rVV10, 0.18 (21%) in optB88-vdW and 0.27 (30%) in RPBE. These are too few for a pass.", "A lower arrangement may exist. A fragment that is no step's reactant has seldom had such a start.", "Of 161 random states and tops on covered faces, a search twice as long from another seed found one lower by over 0.1 eV for 29 (18%), by 1.12 eV at most, and only a higher one for 25. It found one for 1 of the 2 that had none.", "In 14 random cases with no spin in the narrower cells, VASP's r²SCAN+rVV10 gave the saddles' heights over their two ends within 0.008 eV of this program's on average (1.0% of their mean size), and 0.04 eV at worst."], "search": "The learned potential PET-MAD relaxed 120 starts, and then 64 changes to the lowest. Some were set aside, as it bonded to a spectator (56 starts). Another learned potential relaxed the lowest again. DFT relaxed 5 of the proposed structures.", "reaction": "SiO(g) → SiO*", "its_energy_eV": {"covered": {"rev-vdW-DF2": -2.2, "r²SCAN+rVV10": -2.72, "optB88-vdW": -2.18, "RPBE": -1.48, "range": "1.24 eV, 58% of their mean size (0.54 eV without RPBE)", "signs": "agree"}, "clean": {"rev-vdW-DF2": -2.7, "r²SCAN+rVV10": -3.11, "optB88-vdW": -2.52, "RPBE": -2.16}}, "rise_from_the_clean_face_eV": {"rev-vdW-DF2": 0.5, "r²SCAN+rVV10": 0.39, "optB88-vdW": 0.34, "RPBE": 0.68, "range": "0.34 eV, 71% of their mean size (0.16 eV without RPBE)", "signs": "agree"}, "in_rev-vdW-DF2": {"bonded": "O to 1 Si; Si to 3 Mo and 3 Si", "bonded_on_the_clean_face": "O to 1 Si; Si to 3 Mo and 3 Si", "bonds_to_the_slab_Å": {"O1–Si(s)": [1.65], "Si2–Si(s)": [2.36, 2.54, 2.65], "Si2–Mo(s)": [2.87, 3.05, 3.18]}, "own_bonds_Å": {"O1–Si2": 1.7}, "bader_charge_e": -0.8, "bader_charges_e": {"O1": -1.62, "Si2": 0.82}, "work_function_eV": {"the_layer_alone": 5.89, "with_it": 5.96}, "to_the_nearest_spectators_Å": ["O1–O(l) 2.82", "Si2–O(l) 3.23", "O1–O(l) 3.29"], "structure_Å": "O1 0.00 0.00 1.37; Si2 -1.04 1.16 0.69; Si(s) 0.14 -1.00 0.07; Mo(s) -1.76 2.06 -2.27; Mo(s) 0.19 0.65 -2.06; Mo(s) -2.25 -0.71 -1.11; Si(s) 0.12 2.90 -0.41; Si(s) -3.40 1.44 -0.48; O(l) 1.51 -1.88 -0.07; O(l) -1.16 -2.03 0.17; O(l) 2.95 0.19 -0.07"}, "notes_on_the_results": {"doubts": ["SiO*, with the layer, moves an atom of the slab by about 1.09 Å, so it doesn't simply lie on the face as that was cut."]}, "run_times": ["a search for a fragment's layers with the learned potential PET-MAD (104 atoms): 3,660 s on 16 vCPUs (AMD EPYC).", "anneals by molecular dynamics, and relaxations with a learned potential, and not DFT (88 atoms): 90 s on one shared H100.", "relaxations with a learned potential, and not DFT, 2 runs (88 to 90 atoms): 2 s each on one shared H100.", "rev-vdW-DF2 relaxation of a slab in our DFT code, 10 runs (88 to 90 atoms): 62 to 238 s each on 16 vCPUs (AMD EPYC, Intel Xeon).", "rev-vdW-DF2 single point on a slab in our DFT code, with a search for lower electronic states, 3 runs (88 to 90 atoms): 33 to 503 s each on 16 vCPUs (AMD EPYC).", "a search for a fragment's poses with the learned potential PET-MAD (74 atoms): 192 s on 16 vCPUs (AMD EPYC).", "a search for a fragment's poses among spectators with the learned potential PET-MAD (90 atoms): 551 s on 16 vCPUs (AMD EPYC).", "r²SCAN+rVV10 single point on a slab in our DFT code, with a search for lower electronic states, 2 runs (88 to 90 atoms): 198 to 220 s each on 16 vCPUs (AMD EPYC).", "optB88-vdW single point on a slab in our DFT code, with a search for lower electronic states, 2 runs (88 to 90 atoms): 63 to 71 s each on 16 vCPUs (AMD EPYC, Intel Xeon).", "RPBE single point on a slab in our DFT code, with a search for lower electronic states, 2 runs (88 to 90 atoms): 47 to 64 s each on 16 vCPUs (AMD EPYC).", "rev-vdW-DF2 force constants of an adsorbate by finite differences in our DFT code (90 atoms): 522 s on 16 vCPUs (Intel Xeon)."]}